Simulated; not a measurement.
{"formula": "Na3ErSb2Te6", "space_group": "C2/m", "property": "effective masses", "method": {"name": "r²SCAN+rVV10 without spin–orbit coupling or phonons, as the bare bands' conductivity masses, averaged over each edge's carriers at 300 K", "program": "Our DFT code and BoltzTraP2 26.3.1", "known_error": "We have no test with 4f electrons in the core, and in our tests against HSE06 with spin–orbit coupling, r²SCAN's mean masses were 8% off for the electrons of 12 semiconductors and 13% off for the holes of nine, which were mostly too light."}, "notes": ["A carrier's mass is the harmonic mean over directions.", "The distance to the next band is the least at one k-point, among the states within 0.1 eV of the edge.", "Spin–orbit coupling on its heavy atoms can change the masses markedly.", "Real 4f levels, which are left out, can lie within the gap, and then take the place of a band edge.", "Coordinates of k are in the reciprocal axes of the conventional cell.", "The remaining notes are on the crystal's structure and ground state.", "Er is calculated as trivalent, with its 4f electrons held in the core, so their moment and levels are left out. Its PAW file is pslibrary's, regenerated with an added f projector that was set by agreement with VASP.", "The gap in r²SCAN+rVV10 is typically 20 to 30% too narrow, by our tests.", "With spin–orbit coupling a gap in r²SCAN+rVV10 is usually too narrow, so it needn't be nearer the real one than the gap without.", "The ground state's values with spin–orbit coupling are our DFT code's without it, plus the changes that VASP finds in r²SCAN, since our DFT code can't add it with our PAW files that hold 4f electrons in the core."], "caution": "Some of these results are doubtful; see the notes after them.", "structure": {"cell": {"a": 7.601, "b": 13.164, "c": 7.85, "beta": 108.79}, "sites": [["Na", "2a", 0, 0, 0], ["Na", "4g", 0, 0.329, 0], ["Er", "2d", 0, 0.5, 0.5], ["Sb", "4h", 0, 0.1662, 0.5], ["Te", "4i", 0.2457, 0, 0.7342], ["Te", "8j", 0.243, 0.3338, 0.7318]], "relaxed_in": "r²SCAN+rVV10", "starting_structure": "a calculated one from the Alexandria database"}, "values": {"electron_mass_mₑ": 0.42, "electron_masses_by_direction_mₑ": {"along a": 0.27, "along b": 0.42, "normal to the ab plane": 0.96}, "electron_density_of_states_mass_mₑ": 1.8, "effective_density_of_conduction_states_at_300_K_per_cm3": 5.9e+19, "conduction_bottom_at": "near k = (0.16, 0.46, −0.16)", "distance_to_the_next_conduction_band_eV": 0.17, "hole_mass_mₑ": 0.39, "hole_masses_by_direction_mₑ": {"at 4° from a": 0.2, "along b": 0.6, "at 4° from the normal to the ab plane": 1.1}, "hole_density_of_states_mass_mₑ": 0.78, "effective_density_of_valence_states_at_300_K_per_cm3": 1.7e+19, "valence_top_at": "zone-boundary point k = (0, 1, 0)", "distance_to_the_next_valence_band_eV": 0.44}, "ground_state": {"method": "r²SCAN+rVV10", "program": "our DFT code", "energy_above_hull_meV_per_atom": 3, "magnetic_order_without_4f_moments": "none"}, "notes_on_the_results": {"notes": ["The conduction band comes within 0.02 eV of its bottom at a point near k = (0, 0.84, 0.5) too.", "HSE06 puts a band edge in another valley, so the masses may differ from these.", "The remaining notes are on the crystal's structure and ground state.", "The ground state's band edges weren't searched for again with spin–orbit coupling, so its gap with that may be too wide."]}, "run_times": {"this_property": ["Our DFT code, r²SCAN+rVV10 single point with band energies, 6 runs (12 atoms, 3×3×3 k-mesh): from 6 s (bands at 52 k-points) to 26 s (bands at 293 k-points) on 16 vCPUs, summing to 1.9 min.", "Our DFT code, r²SCAN+rVV10 single point with band energies (12 atoms, 3×3×3 k-mesh, bands at 1 k-point): 18 s on 4 vCPUs (Intel Xeon).", "BoltzTraP2, band interpolation and Boltzmann transport (12 atoms, 5 bands, 772 irreducible k-points): 35 s on 4 vCPUs (AMD EPYC).", "Together these used 35 vCPU-minutes."]}}